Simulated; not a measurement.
{"material": "amorphous Sc₀.₆Al₀.₄O₀.₉₁N₀.₃₉ on 4H-SiC", "family": "amorphous insulators on GaN and silicon carbide", "design": {"channel": "4H-SiC", "host": "Sc", "guest": "Al", "share": 0.4, "nitrogen": 0.3}, "what": "one periodic stack of amorphous Sc₀.₆Al₀.₄O₀.₉₁N₀.₃₉ and 4H-SiC(0001), with two interfaces", "formula": "Al19Sc29C120H24N22O51Si120", "method": "Quenched from the melt with the learned potential PET-MAD, and partly relaxed in r²SCAN with the channel's inner planes held. The barriers use this stack's line-up, HSE06 edges for the channel, and dielectric-dependent PBE0 edges for the vibrating glass. The channel is two mirrored halves, whose backs are capped with hydrogen and face each other across a gap.", "check_against_measurements": {"summary": "Barriers for holes were compared with 18 photoemission values from three groups, mostly of simple oxides on GaN. A change of insulator within one group's values was 0.63 eV off, against 1.03 eV for predicting no change, but among the metal oxides alone it was hardly better than predicting no change. Barriers for electrons failed the same check (1.6 eV off, no better than no change), and oxynitrides, the interface's own dipole and the other properties are unchecked.", "properties": {"barrier for holes": {"bar": "missed, with an error in a change of 0.63 eV, where 0.5 was allowed and predicting no change gives 1.03", "least_change_taken_as_resolved": "0.65 eV"}}, "failed": {"barrier for electrons": "an error in a change of 1.63 eV, against a bar of 0.50 and 1.60 for predicting no change"}}, "known_limit": "Against 12 measured cases on GaN and SiC, ten of this method's conduction edges were within about 0.8 eV, as often high as low. MgO's was about 3 eV too low, and that of an oxide of Al and Ti 1.5 eV too high. So a change in the barrier for electrons between insulators was no better than predicting none.", "caveats": ["By our own rule, a cell is partly crystallised if its cations' strongest Bragg peak is over half a perfect crystal's. Glassy ones have 0.15 to 0.4 of it, and some lie between.", "The hybrid's gaps of these glasses can miss those of real films by about 2 eV either way. Silica's is 9.9 eV against a measured 8.9 (Afanas'ev and Stesmans, 2000), and MgO's barriers on GaN are 2.3 eV for holes and 0.1 for electrons, against a measured 1.2 and 2.8 (Supardan and colleagues, 2019)."], "quench_ps": 13.8, "partly_crystallised": false, "strongest_bragg_peak_of_the_cations": 0.261, "barriers_ev": {"electrons": 0.227, "holes": 1.331}, "r2scan_gap_at_one_k_point_ev": 2.294, "largest_force_left_ev_angstrom": 0.145, "structure_from_learned_potential": {"lattice_angstrom": [[9.228, 5.328, 0.0], [-9.228, 5.328, 0.0], [0.0, 0.0, 45.612]], "sites_fractional": [["Si", 0.0062, 0.508, 0.6007], ["Si", 0.165, 0.836, 0.6025], ["Si", 0.0081, 0.0093, 0.603], ["Si", 0.1738, 0.3429, 0.6015], ["Si", 0.3369, 0.6716, 0.6001], ["Si", 0.3406, 0.1764, 0.6028], ["Si", 0.5066, 0.507, 0.5993], ["Si", 0.6729, 0.8385, 0.6006], ["Si", 0.5013, 0.0047, 0.6016], ["Si", 0.6735, 0.3371, 0.6002], ["Si", 0.8369, 0.6726, 0.5993], ["Si", 0.8372, 0.1717, 0.6023], ["C", 0.1714, 0.6736, 0.5872], ["C", 0.3336, 0.004, 0.5886], ["C", 0.1731, 0.175, 0.5879], ["C", 0.3383, 0.507, 0.5865], ["C", 0.5039, 0.8384, 0.5877], ["C", 0.5056, 0.338, 0.5865], ["C", 0.6714, 0.6729, 0.5859], ["C", 0.8387, 0.0059, 0.588], ["C", 0.6693, 0.168, 0.5875], ["C", 0.839, 0.5053, 0.587], ["C", 0.0039, 0.8395, 0.587], ["C", 0.0036, 0.339, 0.5876], ["Si", 0.1673, 0.6679, 0.5457], ["Si", 0.3328, 0.0007, 0.5464], ["Si", 0.1678, 0.168, 0.5464], ["Si", 0.3337, 0.5008, 0.5454], ["Si", 0.5006, 0.8343, 0.5458], ["Si", 0.5003, 0.3335, 0.5456], ["Si", 0.6675, 0.6679, 0.5451], ["Si", 0.8347, 0.0012, 0.5463], ["Si", 0.6669, 0.1664, 0.5459], ["Si", 0.8343, 0.5007, 0.5455], ["Si", 0.0011, 0.835, 0.5459], ["Si", 0.0004, 0.3339, 0.5461], ["C", 0.1667, 0.5, 0.5319], ["C", 0.3333, 0.8333, 0.5319], ["C", 0.1667, 1.0, 0.5319], ["C", 0.3333, 0.3333, 0.5319], ["C", 0.5, 0.6667, 0.5319], ["C", 0.5, 0.1667, 0.5319], ["C", 0.6667, 0.5, 0.5319], ["C", 0.8333, 0.8333, 0.5319], ["C", 0.6667, 1.0, 0.5319], ["C", 0.8333, 0.3333, 0.5319], ["C", 0.0, 0.6667, 0.5319], ["C", 0.0, 0.1667, 0.5319], ["Si", 0.1667, 0.5, 0.4904], ["Si", 0.3333, 0.8333, 0.4904], ["Si", 0.1667, 1.0, 0.4904], ["Si", 0.3333, 0.3333, 0.4904], ["Si", 0.5, 0.6667, 0.4904], ["Si", 0.5, 0.1667, 0.4904], ["Si", 0.6667, 0.5, 0.4904], ["Si", 0.8333, 0.8333, 0.4904], ["Si", 0.6667, 1.0, 0.4904], ["Si", 0.8333, 0.3333, 0.4904], ["Si", 0.0, 0.6667, 0.4904], ["Si", 0.0, 0.1667, 0.4904], ["C", 0.1667, 0.6667, 0.4766], ["C", 0.3333, 0.0, 0.4766], ["C", 0.1667, 0.1667, 0.4766], ["C", 0.3333, 0.5, 0.4766], ["C", 0.5, 0.8333, 0.4766], ["C", 0.5, 0.3333, 0.4766], ["C", 0.6667, 0.6667, 0.4766], ["C", 0.8333, 0.0, 0.4766], ["C", 0.6667, 0.1667, 0.4766], ["C", 0.8333, 0.5, 0.4766], ["C", 0.0, 0.8333, 0.4766], ["C", 0.0, 0.3333, 0.4766], ["Si", 0.1667, 0.6667, 0.4352], ["Si", 0.3333, 0.0, 0.4352], ["Si", 0.1667, 0.1667, 0.4352], ["Si", 0.3333, 0.5, 0.4352], ["Si", 0.5, 0.8333, 0.4352], ["Si", 0.5, 0.3333, 0.4352], ["Si", 0.6667, 0.6667, 0.4352], ["Si", 0.8333, 0.0, 0.4352], ["Si", 0.6667, 0.1667, 0.4352], ["Si", 0.8333, 0.5, 0.4352], ["Si", 0.0, 0.8333, 0.4352], ["Si", 0.0, 0.3333, 0.4352], ["C", 1.0, 0.5, 0.4215], ["C", 0.1667, 0.8333, 0.4215], ["C", 0.0, 0.0, 0.4215], ["C", 0.1667, 0.3333, 0.4215], ["C", 0.3333, 0.6667, 0.4215], ["C", 0.3333, 0.1667, 0.4215], ["C", 0.5, 0.5, 0.4215], ["C", 0.6667, 0.8333, 0.4215], ["C", 0.5, 1.0, 0.4215], ["C", 0.6667, 0.3333, 0.4215], ["C", 0.8333, 0.6667, 0.4215], ["C", 0.8333, 0.1667, 0.4215], ["Si", 1.0, 0.5, 0.38], ["Si", 0.1667, 0.8333, 0.38], ["Si", 0.0, 0.0, 0.38], ["Si", 0.1667, 0.3333, 0.38], ["Si", 0.3333, 0.6667, 0.38], ["Si", 0.3333, 0.1667, 0.38], ["Si", 0.5, 0.5, 0.38], ["Si", 0.6667, 0.8333, 0.38], ["Si", 0.5, 1.0, 0.38], ["Si", 0.6667, 0.3333, 0.38], ["Si", 0.8333, 0.6667, 0.38], ["Si", 0.8333, 0.1667, 0.38], ["C", 0.1667, 0.6667, 0.3662], ["C", 0.3333, 0.0, 0.3662], ["C", 0.1667, 0.1667, 0.3662], ["C", 0.3333, 0.5, 0.3662], ["C", 0.5, 0.8333, 0.3662], ["C", 0.5, 0.3333, 0.3662], ["C", 0.6667, 0.6667, 0.3662], ["C", 0.8333, 0.0, 0.3662], ["C", 0.6667, 0.1667, 0.3662], ["C", 0.8333, 0.5, 0.3662], ["C", 0.0, 0.8333, 0.3662], ["C", 0.0, 0.3333, 0.3662], ["H", 0.1667, 0.6667, 0.3427], ["H", 0.3333, 0.0, 0.3427], ["H", 0.1667, 0.1667, 0.3427], ["H", 0.3333, 0.5, 0.3427], ["H", 0.5, 0.8333, 0.3427], ["H", 0.5, 0.3333, 0.3427], ["H", 0.6667, 0.6667, 0.3427], ["H", 0.8333, 0.0, 0.3427], ["H", 0.6667, 0.1667, 0.3427], ["H", 0.8333, 0.5, 0.3427], ["H", 0.0, 0.8333, 0.3427], ["H", 0.0, 0.3333, 0.3427], ["Si", 0.9999, 0.4995, 0.999], ["Si", 0.1605, 0.8307, 0.9984], ["Si", 0.998, 0.997, 0.0014], ["Si", 0.1656, 0.3367, 0.0021], ["Si", 0.3354, 0.6679, 0.0004], ["Si", 0.3279, 0.1678, 0.9998], ["Si", 0.5023, 0.5023, 0.0005], ["Si", 0.668, 0.8365, 0.0016], ["Si", 0.4939, 0.9985, 0.9997], ["Si", 0.6643, 0.3321, 0.997], ["Si", 0.8277, 0.6632, 0.9978], ["Si", 0.8373, 0.1699, 0.0018], ["C", 0.1668, 0.6673, 0.0133], ["C", 0.3284, 0.9995, 0.013], ["C", 0.1636, 0.1673, 0.0144], ["C", 0.3352, 0.502, 0.0146], ["C", 0.5001, 0.8365, 0.014], ["C", 0.4996, 0.3328, 0.0131], ["C", 0.6667, 0.6685, 0.014], ["C", 0.8336, 0.0015, 0.0147], ["C", 0.6641, 0.1657, 0.0121], ["C", 0.8303, 0.4969, 0.0126], ["C", 0.996, 0.829, 0.0135], ["C", 0.0004, 0.3365, 0.0149], ["Si", 0.1664, 0.6669, 0.0547], ["Si", 0.3321, 0.9996, 0.0548], ["Si", 0.1665, 0.1667, 0.0555], ["Si", 0.3339, 0.5006, 0.0556], ["Si", 0.4998, 0.8341, 0.0554], ["Si", 0.5006, 0.3334, 0.0547], ["Si", 0.667, 0.6666, 0.0552], ["Si", 0.8334, 0.0, 0.0558], ["Si", 0.6657, 0.1669, 0.0547], ["Si", 0.8324, 0.4993, 0.0543], ["Si", 0.9993, 0.8317, 0.0549], ["Si", 0.0002, 0.3345, 0.0558], ["C", 0.1667, 0.5, 0.0689], ["C", 0.3333, 0.8333, 0.0689], ["C", 0.1667, 1.0, 0.0689], ["C", 0.3333, 0.3333, 0.0689], ["C", 0.5, 0.6667, 0.0689], ["C", 0.5, 0.1667, 0.0689], ["C", 0.6667, 0.5, 0.0689], ["C", 0.8333, 0.8333, 0.0689], ["C", 0.6667, 1.0, 0.0689], ["C", 0.8333, 0.3333, 0.0689], ["C", 0.0, 0.6667, 0.0689], ["C", 0.0, 0.1667, 0.0689], ["Si", 0.1667, 0.5, 0.1104], ["Si", 0.3333, 0.8333, 0.1104], ["Si", 0.1667, 1.0, 0.1104], ["Si", 0.3333, 0.3333, 0.1104], ["Si", 0.5, 0.6667, 0.1104], ["Si", 0.5, 0.1667, 0.1104], ["Si", 0.6667, 0.5, 0.1104], ["Si", 0.8333, 0.8333, 0.1104], ["Si", 0.6667, 1.0, 0.1104], ["Si", 0.8333, 0.3333, 0.1104], ["Si", 0.0, 0.6667, 0.1104], ["Si", 0.0, 0.1667, 0.1104], ["C", 0.1667, 0.6667, 0.1242], ["C", 0.3333, 0.0, 0.1242], ["C", 0.1667, 0.1667, 0.1242], ["C", 0.3333, 0.5, 0.1242], ["C", 0.5, 0.8333, 0.1242], ["C", 0.5, 0.3333, 0.1242], ["C", 0.6667, 0.6667, 0.1242], ["C", 0.8333, 0.0, 0.1242], ["C", 0.6667, 0.1667, 0.1242], ["C", 0.8333, 0.5, 0.1242], ["C", 0.0, 0.8333, 0.1242], ["C", 0.0, 0.3333, 0.1242], ["Si", 0.1667, 0.6667, 0.1656], ["Si", 0.3333, 0.0, 0.1656], ["Si", 0.1667, 0.1667, 0.1656], ["Si", 0.3333, 0.5, 0.1656], ["Si", 0.5, 0.8333, 0.1656], ["Si", 0.5, 0.3333, 0.1656], ["Si", 0.6667, 0.6667, 0.1656], ["Si", 0.8333, 0.0, 0.1656], ["Si", 0.6667, 0.1667, 0.1656], ["Si", 0.8333, 0.5, 0.1656], ["Si", 0.0, 0.8333, 0.1656], ["Si", 0.0, 0.3333, 0.1656], ["C", 1.0, 0.5, 0.1793], ["C", 0.1667, 0.8333, 0.1793], ["C", 0.0, 0.0, 0.1793], ["C", 0.1667, 0.3333, 0.1793], ["C", 0.3333, 0.6667, 0.1793], ["C", 0.3333, 0.1667, 0.1793], ["C", 0.5, 0.5, 0.1793], ["C", 0.6667, 0.8333, 0.1793], ["C", 0.5, 1.0, 0.1793], ["C", 0.6667, 0.3333, 0.1793], ["C", 0.8333, 0.6667, 0.1793], ["C", 0.8333, 0.1667, 0.1793], ["Si", 1.0, 0.5, 0.2208], ["Si", 0.1667, 0.8333, 0.2208], ["Si", 0.0, 0.0, 0.2208], ["Si", 0.1667, 0.3333, 0.2208], ["Si", 0.3333, 0.6667, 0.2208], ["Si", 0.3333, 0.1667, 0.2208], ["Si", 0.5, 0.5, 0.2208], ["Si", 0.6667, 0.8333, 0.2208], ["Si", 0.5, 1.0, 0.2208], ["Si", 0.6667, 0.3333, 0.2208], ["Si", 0.8333, 0.6667, 0.2208], ["Si", 0.8333, 0.1667, 0.2208], ["C", 0.1667, 0.6667, 0.2346], ["C", 0.3333, 0.0, 0.2346], ["C", 0.1667, 0.1667, 0.2346], ["C", 0.3333, 0.5, 0.2346], ["C", 0.5, 0.8333, 0.2346], ["C", 0.5, 0.3333, 0.2346], ["C", 0.6667, 0.6667, 0.2346], ["C", 0.8333, 0.0, 0.2346], ["C", 0.6667, 0.1667, 0.2346], ["C", 0.8333, 0.5, 0.2346], ["C", 0.0, 0.8333, 0.2346], ["C", 0.0, 0.3333, 0.2346], ["H", 0.1667, 0.6667, 0.2581], ["H", 0.3333, 0.0, 0.2581], ["H", 0.1667, 0.1667, 0.2581], ["H", 0.3333, 0.5, 0.2581], ["H", 0.5, 0.8333, 0.2581], ["H", 0.5, 0.3333, 0.2581], ["H", 0.6667, 0.6667, 0.2581], ["H", 0.8333, 0.0, 0.2581], ["H", 0.6667, 0.1667, 0.2581], ["H", 0.8333, 0.5, 0.2581], ["H", 0.0, 0.8333, 0.2581], ["H", 0.0, 0.3333, 0.2581], ["N", 0.1487, 0.8192, 0.6418], ["Sc", 0.8613, 0.1143, 0.7158], ["N", 0.0187, 0.0893, 0.9128], ["O", 0.2897, 0.4642, 0.8048], ["O", 0.2199, 0.0596, 0.6931], ["O", 0.0154, 0.2932, 0.8505], ["Sc", 0.9291, 0.406, 0.8678], ["O", 0.8301, 0.2873, 0.7283], ["N", 0.3621, 0.1921, 0.641], ["O", 0.4665, 0.9936, 0.962], ["O", 0.6738, 0.9629, 0.6997], ["N", 0.9458, 0.7629, 0.7929], ["O", 0.8262, 0.7529, 0.8709], ["Al", 0.4696, 0.1537, 0.9444], ["Sc", 0.1262, 0.2826, 0.8894], ["Sc", 0.7924, 0.5967, 0.8174], ["O", 0.0449, 0.2452, 0.695], ["O", 0.4904, 0.9948, 0.638], ["Sc", 0.2343, 0.7894, 0.729], ["O", 0.1286, 0.5383, 0.6888], ["N", 0.5035, 0.5059, 0.9621], ["Sc", 0.1788, 0.5157, 0.9362], ["O", 0.3124, 0.4243, 0.8616], ["O", 0.6753, 0.3408, 0.6357], ["Sc", 0.179, 0.1858, 0.6637], ["Sc", 0.1558, 0.9297, 0.7987], ["Al", 0.5358, 0.3606, 0.6505], ["Sc", 0.2966, 0.8072, 0.8719], ["Sc", 0.5393, 0.8678, 0.6644], ["N", 0.5583, 0.6914, 0.9089], ["O", 0.5574, 0.6217, 0.8543], ["Al", 0.6696, 0.7678, 0.8769], ["Al", 0.9692, 0.6322, 0.7704], ["O", 0.5096, 0.9657, 0.8641], ["Al", 0.2716, 0.0646, 0.8732], ["O", 0.7146, 0.2561, 0.878], ["O", 0.9264, 0.5806, 0.8514], ["Sc", 0.2206, 0.4444, 0.7158], ["O", 0.8496, 0.472, 0.7902], ["Al", 0.9853, 0.8373, 0.6544], ["N", 0.6417, 0.6735, 0.7404], ["Sc", 0.4687, 0.0596, 0.829], ["O", 0.858, 0.1795, 0.9662], ["Al", 0.3178, 0.8198, 0.946], ["O", 0.9914, 0.9905, 0.9658], ["O", 0.2587, 0.9449, 0.844], ["Sc", 0.8589, 0.7913, 0.7322], ["Al", 0.4144, 0.9972, 0.767], ["N", 0.3212, 0.1747, 0.9617], ["Sc", 0.1772, 0.2809, 0.8274], ["O", 0.2198, 0.1465, 0.8019], ["Sc", 0.8342, 0.3094, 0.936], ["Sc", 0.0079, 0.346, 0.6586], ["O", 0.9112, 0.5712, 0.9105], ["Sc", 0.1881, 0.1105, 0.7336], ["O", 0.668, 0.8321, 0.6368], ["O", 0.3333, 0.6686, 0.6378], ["O", 0.6481, 0.3891, 0.7376], ["O", 0.3456, 0.6023, 0.7441], ["Al", 0.6761, 0.061, 0.8828], ["Sc", 0.5133, 0.4605, 0.7183], ["O", 0.9571, 0.015, 0.7365], ["O", 0.3436, 0.89, 0.7994], ["Sc", 0.6779, 0.6758, 0.6641], ["Al", 0.4613, 0.5103, 0.8899], ["O", 0.1582, 0.1379, 0.8608], ["Al", 0.9801, 0.6494, 0.9459], ["N", 0.8186, 0.6467, 0.9605], ["O", 0.7603, 0.9591, 0.872], ["N", 0.1875, 0.3641, 0.6391], ["N", 0.1534, 0.8231, 0.9597], ["O", 0.3027, 0.4104, 0.9162], ["Al", 0.5485, 0.266, 0.8855], ["N", 0.4934, 0.6685, 0.6842], ["O", 0.579, 0.4793, 0.7988], ["Sc", 0.1392, 0.9993, 0.934], ["O", 0.4914, 0.7173, 0.8036], ["Al", 0.6575, 0.4951, 0.9421], ["O", 0.8779, 0.7847, 0.6876], ["N", 0.5398, 0.163, 0.7863], ["N", 0.5143, 0.5115, 0.6367], ["O", 0.0251, 0.5241, 0.6372], ["Sc", 0.321, 0.9983, 0.6625], ["Al", 0.9497, 0.6986, 0.8822], ["Sc", 0.2908, 0.6812, 0.7957], ["O", 0.6688, 0.8399, 0.9652], ["O", 0.5763, 0.4309, 0.9035], ["O", 0.7227, 0.0949, 0.9196], ["Al", 0.3977, 0.5828, 0.8356], ["O", 0.839, 0.6853, 0.6353], ["Al", 0.3661, 0.5178, 0.657], ["O", 0.2826, 0.6622, 0.8428], ["Sc", 0.8004, 0.4543, 0.7087], ["Sc", 0.5323, 0.7714, 0.7238], ["N", 0.1025, 0.8821, 0.8923], ["Sc", 0.8418, 0.016, 0.9401], ["Sc", 0.9697, 0.972, 0.8759], ["O", 0.8438, 0.1856, 0.6379], ["O", 0.3327, 0.3898, 0.6882], ["N", 0.0033, 0.4964, 0.9612], ["Sc", 0.4233, 0.2806, 0.7845], ["O", 0.0168, 0.3818, 0.9062], ["N", 0.3978, 0.1142, 0.907], ["Sc", 0.7247, 0.3037, 0.7654], ["O", 0.1417, 0.6552, 0.7656], ["O", 0.443, 0.8898, 0.7426], ["Al", 0.1848, 0.6749, 0.6591], ["O", 0.6379, 0.4584, 0.6834], ["Sc", 0.4882, 0.5761, 0.7751], ["Al", 0.3291, 0.3454, 0.95], ["O", 0.9295, 0.6363, 0.7322], ["N", 0.3454, 0.3279, 0.747], ["O", 0.18, 0.3523, 0.966], ["N", 0.2354, 0.9655, 0.7533], ["N", 0.6498, 0.3185, 0.9571], ["O", 0.3182, 0.8247, 0.6857], ["N", 0.0235, 0.0113, 0.6401], ["Al", 0.5226, 0.685, 0.947], ["O", 0.4523, 0.2144, 0.8522], ["O", 0.2615, 0.72, 0.9125], ["N", 0.3539, 0.6803, 0.9627]]}, "structure_after_r2scan": {"lattice_angstrom": [[9.228, 5.328, 0.0], [-9.228, 5.328, 0.0], [0.0, 0.0, 45.612]], "sites_fractional": [["Si", 0.0044, 0.5048, 0.6007], ["Si", 0.1632, 0.8321, 0.6021], ["Si", 0.005, 0.0045, 0.6029], ["Si", 0.1714, 0.3391, 0.6016], ["Si", 0.3358, 0.6682, 0.6], ["Si", 0.3388, 0.1726, 0.6025], ["Si", 0.5047, 0.5038, 0.5997], ["Si", 0.6707, 0.8351, 0.6011], ["Si", 0.5007, 0.0014, 0.6017], ["Si", 0.672, 0.3345, 0.6001], ["Si", 0.8346, 0.6696, 0.5992], ["Si", 0.8352, 0.1687, 0.602], ["C", 0.1702, 0.6701, 0.5872], ["C", 0.3329, 0.0009, 0.5887], ["C", 0.1708, 0.1713, 0.588], ["C", 0.3368, 0.5038, 0.5867], ["C", 0.5026, 0.8355, 0.5879], ["C", 0.5043, 0.3357, 0.5866], ["C", 0.6693, 0.67, 0.5861], ["C", 0.8365, 0.0026, 0.5882], ["C", 0.6678, 0.1658, 0.5875], ["C", 0.8376, 0.5029, 0.5871], ["C", 0.002, 0.8362, 0.5869], ["C", 0.0021, 0.3363, 0.5876], ["Si", 0.1672, 0.6674, 0.5456], ["Si", 0.3327, 0.0001, 0.5464], ["Si", 0.1674, 0.1674, 0.5464], ["Si", 0.3336, 0.5003, 0.5455], ["Si", 0.5005, 0.8338, 0.5459], ["Si", 0.5002, 0.3332, 0.5456], ["Si", 0.6671, 0.6674, 0.5452], ["Si", 0.8341, 0.0004, 0.5464], ["Si", 0.6666, 0.1659, 0.5459], ["Si", 0.8341, 0.5003, 0.5456], ["Si", 0.0007, 0.8344, 0.5458], ["Si", 0.0002, 0.3335, 0.546], ["C", 0.1667, 0.5, 0.5319], ["C", 0.3333, 0.8333, 0.5319], ["C", 0.1667, 1.0, 0.5319], ["C", 0.3333, 0.3333, 0.5319], ["C", 0.5, 0.6667, 0.5319], ["C", 0.5, 0.1667, 0.5319], ["C", 0.6667, 0.5, 0.5319], ["C", 0.8333, 0.8333, 0.5319], ["C", 0.6667, 1.0, 0.5319], ["C", 0.8333, 0.3333, 0.5319], ["C", 0.0, 0.6667, 0.5319], ["C", 0.0, 0.1667, 0.5319], ["Si", 0.1667, 0.5, 0.4904], ["Si", 0.3333, 0.8333, 0.4904], ["Si", 0.1667, 1.0, 0.4904], ["Si", 0.3333, 0.3333, 0.4904], ["Si", 0.5, 0.6667, 0.4904], ["Si", 0.5, 0.1667, 0.4904], ["Si", 0.6667, 0.5, 0.4904], ["Si", 0.8333, 0.8333, 0.4904], ["Si", 0.6667, 1.0, 0.4904], ["Si", 0.8333, 0.3333, 0.4904], ["Si", 0.0, 0.6667, 0.4904], ["Si", 0.0, 0.1667, 0.4904], ["C", 0.1667, 0.6667, 0.4766], ["C", 0.3333, 0.0, 0.4766], ["C", 0.1667, 0.1667, 0.4766], ["C", 0.3333, 0.5, 0.4766], ["C", 0.5, 0.8333, 0.4766], ["C", 0.5, 0.3333, 0.4766], ["C", 0.6667, 0.6667, 0.4766], ["C", 0.8333, 0.0, 0.4766], ["C", 0.6667, 0.1667, 0.4766], ["C", 0.8333, 0.5, 0.4766], ["C", 0.0, 0.8333, 0.4766], ["C", 0.0, 0.3333, 0.4766], ["Si", 0.1667, 0.6667, 0.4352], ["Si", 0.3333, 0.0, 0.4352], ["Si", 0.1667, 0.1667, 0.4352], ["Si", 0.3333, 0.5, 0.4352], ["Si", 0.5, 0.8333, 0.4352], ["Si", 0.5, 0.3333, 0.4352], ["Si", 0.6667, 0.6667, 0.4352], ["Si", 0.8333, 0.0, 0.4352], ["Si", 0.6667, 0.1667, 0.4352], ["Si", 0.8333, 0.5, 0.4352], ["Si", 0.0, 0.8333, 0.4352], ["Si", 0.0, 0.3333, 0.4352], ["C", 1.0, 0.5, 0.4215], ["C", 0.1667, 0.8333, 0.4215], ["C", 0.0, 0.0, 0.4215], ["C", 0.1667, 0.3333, 0.4215], ["C", 0.3333, 0.6667, 0.4215], ["C", 0.3333, 0.1667, 0.4215], ["C", 0.5, 0.5, 0.4215], ["C", 0.6667, 0.8333, 0.4215], ["C", 0.5, 1.0, 0.4215], ["C", 0.6667, 0.3333, 0.4215], ["C", 0.8333, 0.6667, 0.4215], ["C", 0.8333, 0.1667, 0.4215], ["Si", 1.0, 0.5, 0.38], ["Si", 0.1667, 0.8333, 0.38], ["Si", 0.0, 0.0, 0.38], ["Si", 0.1667, 0.3333, 0.38], ["Si", 0.3333, 0.6667, 0.38], ["Si", 0.3333, 0.1667, 0.38], ["Si", 0.5, 0.5, 0.38], ["Si", 0.6667, 0.8333, 0.38], ["Si", 0.5, 1.0, 0.38], ["Si", 0.6667, 0.3333, 0.38], ["Si", 0.8333, 0.6667, 0.38], ["Si", 0.8333, 0.1667, 0.38], ["C", 0.1667, 0.6667, 0.3662], ["C", 0.3333, 0.0, 0.3662], ["C", 0.1667, 0.1667, 0.3662], ["C", 0.3333, 0.5, 0.3662], ["C", 0.5, 0.8333, 0.3662], ["C", 0.5, 0.3333, 0.3662], ["C", 0.6667, 0.6667, 0.3662], ["C", 0.8333, 0.0, 0.3662], ["C", 0.6667, 0.1667, 0.3662], ["C", 0.8333, 0.5, 0.3662], ["C", 0.0, 0.8333, 0.3662], ["C", 0.0, 0.3333, 0.3662], ["H", 0.1667, 0.6667, 0.3427], ["H", 0.3333, 0.0, 0.3427], ["H", 0.1667, 0.1667, 0.3427], ["H", 0.3333, 0.5, 0.3427], ["H", 0.5, 0.8333, 0.3427], ["H", 0.5, 0.3333, 0.3427], ["H", 0.6667, 0.6667, 0.3427], ["H", 0.8333, 0.0, 0.3427], ["H", 0.6667, 0.1667, 0.3427], ["H", 0.8333, 0.5, 0.3427], ["H", 0.0, 0.8333, 0.3427], ["H", 0.0, 0.3333, 0.3427], ["Si", 0.9977, 0.4953, 0.9987], ["Si", 0.159, 0.8267, 0.9982], ["Si", 0.9953, 0.9942, 0.0015], ["Si", 0.1635, 0.3326, 0.0019], ["Si", 0.3331, 0.6635, 0.9995], ["Si", 0.3257, 0.1633, 0.9996], ["Si", 0.5009, 0.4981, 1.0], ["Si", 0.6645, 0.8318, 0.0011], ["Si", 0.4915, 0.9938, 0.9994], ["Si", 0.6617, 0.3277, 0.9967], ["Si", 0.8256, 0.6607, 0.9981], ["Si", 0.8341, 0.166, 0.0015], ["C", 0.1649, 0.6635, 0.0128], ["C", 0.3271, 0.9961, 0.0128], ["C", 0.1619, 0.164, 0.0142], ["C", 0.3334, 0.4984, 0.0141], ["C", 0.4975, 0.8323, 0.0135], ["C", 0.4976, 0.3291, 0.0129], ["C", 0.6641, 0.6653, 0.014], ["C", 0.8303, 0.9978, 0.0143], ["C", 0.6618, 0.1619, 0.0119], ["C", 0.8288, 0.494, 0.0124], ["C", 0.9951, 0.8271, 0.0134], ["C", 0.9981, 0.3323, 0.0146], ["Si", 0.1661, 0.6661, 0.0546], ["Si", 0.3318, 0.999, 0.0547], ["Si", 0.1662, 0.1662, 0.0554], ["Si", 0.3338, 0.5002, 0.0553], ["Si", 0.4993, 0.8333, 0.0552], ["Si", 0.5002, 0.3328, 0.0547], ["Si", 0.6664, 0.6662, 0.0552], ["Si", 0.8326, 0.9994, 0.0556], ["Si", 0.6653, 0.1661, 0.0546], ["Si", 0.8321, 0.4985, 0.0543], ["Si", 0.9992, 0.8314, 0.0548], ["Si", 0.9998, 0.3338, 0.0556], ["C", 0.1667, 0.5, 0.0689], ["C", 0.3333, 0.8333, 0.0689], ["C", 0.1667, 1.0, 0.0689], ["C", 0.3333, 0.3333, 0.0689], ["C", 0.5, 0.6667, 0.0689], ["C", 0.5, 0.1667, 0.0689], ["C", 0.6667, 0.5, 0.0689], ["C", 0.8333, 0.8333, 0.0689], ["C", 0.6667, 1.0, 0.0689], ["C", 0.8333, 0.3333, 0.0689], ["C", 0.0, 0.6667, 0.0689], ["C", 0.0, 0.1667, 0.0689], ["Si", 0.1667, 0.5, 0.1104], ["Si", 0.3333, 0.8333, 0.1104], ["Si", 0.1667, 1.0, 0.1104], ["Si", 0.3333, 0.3333, 0.1104], ["Si", 0.5, 0.6667, 0.1104], ["Si", 0.5, 0.1667, 0.1104], ["Si", 0.6667, 0.5, 0.1104], ["Si", 0.8333, 0.8333, 0.1104], ["Si", 0.6667, 1.0, 0.1104], ["Si", 0.8333, 0.3333, 0.1104], ["Si", 0.0, 0.6667, 0.1104], ["Si", 0.0, 0.1667, 0.1104], ["C", 0.1667, 0.6667, 0.1242], ["C", 0.3333, 0.0, 0.1242], ["C", 0.1667, 0.1667, 0.1242], ["C", 0.3333, 0.5, 0.1242], ["C", 0.5, 0.8333, 0.1242], ["C", 0.5, 0.3333, 0.1242], ["C", 0.6667, 0.6667, 0.1242], ["C", 0.8333, 0.0, 0.1242], ["C", 0.6667, 0.1667, 0.1242], ["C", 0.8333, 0.5, 0.1242], ["C", 0.0, 0.8333, 0.1242], ["C", 0.0, 0.3333, 0.1242], ["Si", 0.1667, 0.6667, 0.1656], ["Si", 0.3333, 0.0, 0.1656], ["Si", 0.1667, 0.1667, 0.1656], ["Si", 0.3333, 0.5, 0.1656], ["Si", 0.5, 0.8333, 0.1656], ["Si", 0.5, 0.3333, 0.1656], ["Si", 0.6667, 0.6667, 0.1656], ["Si", 0.8333, 0.0, 0.1656], ["Si", 0.6667, 0.1667, 0.1656], ["Si", 0.8333, 0.5, 0.1656], ["Si", 0.0, 0.8333, 0.1656], ["Si", 0.0, 0.3333, 0.1656], ["C", 1.0, 0.5, 0.1793], ["C", 0.1667, 0.8333, 0.1793], ["C", 0.0, 0.0, 0.1793], ["C", 0.1667, 0.3333, 0.1793], ["C", 0.3333, 0.6667, 0.1793], ["C", 0.3333, 0.1667, 0.1793], ["C", 0.5, 0.5, 0.1793], ["C", 0.6667, 0.8333, 0.1793], ["C", 0.5, 1.0, 0.1793], ["C", 0.6667, 0.3333, 0.1793], ["C", 0.8333, 0.6667, 0.1793], ["C", 0.8333, 0.1667, 0.1793], ["Si", 1.0, 0.5, 0.2208], ["Si", 0.1667, 0.8333, 0.2208], ["Si", 0.0, 0.0, 0.2208], ["Si", 0.1667, 0.3333, 0.2208], ["Si", 0.3333, 0.6667, 0.2208], ["Si", 0.3333, 0.1667, 0.2208], ["Si", 0.5, 0.5, 0.2208], ["Si", 0.6667, 0.8333, 0.2208], ["Si", 0.5, 1.0, 0.2208], ["Si", 0.6667, 0.3333, 0.2208], ["Si", 0.8333, 0.6667, 0.2208], ["Si", 0.8333, 0.1667, 0.2208], ["C", 0.1667, 0.6667, 0.2346], ["C", 0.3333, 0.0, 0.2346], ["C", 0.1667, 0.1667, 0.2346], ["C", 0.3333, 0.5, 0.2346], ["C", 0.5, 0.8333, 0.2346], ["C", 0.5, 0.3333, 0.2346], ["C", 0.6667, 0.6667, 0.2346], ["C", 0.8333, 0.0, 0.2346], ["C", 0.6667, 0.1667, 0.2346], ["C", 0.8333, 0.5, 0.2346], ["C", 0.0, 0.8333, 0.2346], ["C", 0.0, 0.3333, 0.2346], ["H", 0.1667, 0.6667, 0.2581], ["H", 0.3333, 0.0, 0.2581], ["H", 0.1667, 0.1667, 0.2581], ["H", 0.3333, 0.5, 0.2581], ["H", 0.5, 0.8333, 0.2581], ["H", 0.5, 0.3333, 0.2581], ["H", 0.6667, 0.6667, 0.2581], ["H", 0.8333, 0.0, 0.2581], ["H", 0.6667, 0.1667, 0.2581], ["H", 0.8333, 0.5, 0.2581], ["H", 0.0, 0.8333, 0.2581], ["H", 0.0, 0.3333, 0.2581], ["N", 0.1472, 0.8139, 0.6411], ["Sc", 0.8513, 0.0991, 0.7177], ["N", 0.0049, 0.0736, 0.9128], ["O", 0.3309, 0.3998, 0.8051], ["O", 0.2116, 0.0469, 0.6922], ["O", 0.0057, 0.2553, 0.8494], ["Sc", 0.9153, 0.3657, 0.8645], ["O", 0.8071, 0.2642, 0.7301], ["N", 0.357, 0.1859, 0.6408], ["O", 0.4622, 0.985, 0.9617], ["O", 0.6627, 0.9487, 0.7019], ["N", 0.9407, 0.7166, 0.7897], ["O", 0.8177, 0.7261, 0.867], ["Al", 0.4648, 0.1436, 0.944], ["Sc", 0.1172, 0.2619, 0.8897], ["Sc", 0.8037, 0.5586, 0.8172], ["O", 0.0298, 0.2379, 0.6958], ["O", 0.489, 0.9884, 0.6382], ["Sc", 0.2005, 0.7467, 0.7251], ["O", 0.1312, 0.5393, 0.6898], ["N", 0.5026, 0.4983, 0.9614], ["Sc", 0.1735, 0.5043, 0.9357], ["O", 0.2988, 0.3949, 0.8618], ["O", 0.6724, 0.3369, 0.6356], ["Sc", 0.1714, 0.1748, 0.6635], ["Sc", 0.1381, 0.8872, 0.798], ["Al", 0.5311, 0.3529, 0.6502], ["Sc", 0.2922, 0.7564, 0.8667], ["Sc", 0.5333, 0.8575, 0.6654], ["N", 0.5542, 0.6685, 0.9081], ["O", 0.5442, 0.5918, 0.8539], ["Al", 0.661, 0.7408, 0.8752], ["Al", 0.9726, 0.5858, 0.7686], ["O", 0.4987, 0.9277, 0.8618], ["Al", 0.2518, 0.0176, 0.8754], ["O", 0.6954, 0.2229, 0.8722], ["O", 0.933, 0.5567, 0.8539], ["Sc", 0.2019, 0.4281, 0.7172], ["O", 0.8634, 0.4333, 0.7913], ["Al", 0.9838, 0.8298, 0.6545], ["N", 0.6572, 0.6633, 0.7395], ["Sc", 0.4503, 0.0265, 0.8283], ["O", 0.85, 0.1743, 0.9655], ["Al", 0.3127, 0.8117, 0.9439], ["O", 0.9854, 0.9869, 0.9659], ["O", 0.2422, 0.8984, 0.8463], ["Sc", 0.8719, 0.7752, 0.7335], ["Al", 0.3885, 0.961, 0.7651], ["N", 0.3178, 0.1671, 0.9612], ["Sc", 0.1717, 0.2395, 0.8291], ["O", 0.1905, 0.0963, 0.8017], ["Sc", 0.8286, 0.305, 0.9357], ["Sc", 0.0026, 0.339, 0.6587], ["O", 0.8699, 0.5458, 0.9134], ["Sc", 0.18, 0.0821, 0.7339], ["O", 0.6631, 0.8245, 0.6375], ["O", 0.3308, 0.6629, 0.6378], ["O", 0.6424, 0.3828, 0.7377], ["O", 0.3668, 0.556, 0.7447], ["Al", 0.6627, 0.0342, 0.8815], ["Sc", 0.4942, 0.4399, 0.7184], ["O", 0.9515, 0.9992, 0.7368], ["O", 0.3207, 0.8554, 0.7985], ["Sc", 0.6764, 0.6665, 0.6651], ["Al", 0.451, 0.4861, 0.8892], ["O", 0.1507, 0.1048, 0.8626], ["Al", 0.9729, 0.6428, 0.9462], ["N", 0.8151, 0.6439, 0.961], ["O", 0.7487, 0.9327, 0.8717], ["N", 0.1829, 0.3572, 0.6395], ["N", 0.1499, 0.8143, 0.9593], ["O", 0.2939, 0.3951, 0.9161], ["Al", 0.5309, 0.2364, 0.8832], ["N", 0.4909, 0.6594, 0.6846], ["O", 0.608, 0.4407, 0.7969], ["Sc", 0.1279, 0.9868, 0.9354], ["O", 0.4951, 0.6795, 0.8013], ["Al", 0.6634, 0.4903, 0.9402], ["O", 0.8821, 0.7705, 0.6881], ["N", 0.5117, 0.1253, 0.785], ["N", 0.5095, 0.5045, 0.6372], ["O", 0.0237, 0.5188, 0.6373], ["Sc", 0.3186, 0.9921, 0.6621], ["Al", 0.9329, 0.6708, 0.8834], ["Sc", 0.3169, 0.6733, 0.7855], ["O", 0.6623, 0.8315, 0.9645], ["O", 0.56, 0.4009, 0.9018], ["O", 0.7178, 0.0882, 0.9176], ["Al", 0.3919, 0.5428, 0.8323], ["O", 0.8355, 0.6812, 0.6352], ["Al", 0.361, 0.51, 0.6576], ["O", 0.2757, 0.6197, 0.8352], ["Sc", 0.7852, 0.4302, 0.709], ["Sc", 0.535, 0.7514, 0.7248], ["N", 0.0768, 0.8566, 0.8955], ["Sc", 0.8316, 0.0084, 0.9402], ["Sc", 0.9569, 0.9479, 0.8769], ["O", 0.8421, 0.1819, 0.6377], ["O", 0.317, 0.3814, 0.6895], ["N", 0.9996, 0.4899, 0.9604], ["Sc", 0.3972, 0.2505, 0.7878], ["O", 0.0083, 0.3711, 0.9039], ["N", 0.3898, 0.0863, 0.9067], ["Sc", 0.6977, 0.2865, 0.7672], ["O", 0.137, 0.5924, 0.7598], ["O", 0.4079, 0.8259, 0.7468], ["Al", 0.1824, 0.6694, 0.6583], ["O", 0.6237, 0.4414, 0.6839], ["Sc", 0.5266, 0.5542, 0.7755], ["Al", 0.3272, 0.3387, 0.9501], ["O", 0.9392, 0.6121, 0.7307], ["N", 0.3439, 0.2836, 0.7471], ["O", 0.1767, 0.3456, 0.9657], ["N", 0.2058, 0.9151, 0.7509], ["N", 0.6461, 0.3112, 0.9568], ["O", 0.3134, 0.8178, 0.6854], ["N", 0.0187, 0.0029, 0.6401], ["Al", 0.5191, 0.6737, 0.9461], ["O", 0.4306, 0.1778, 0.8504], ["O", 0.2534, 0.7041, 0.9104], ["N", 0.3494, 0.6725, 0.9612]]}, "definitions": "The barrier for holes is the channel's valence edge less the insulator's, and that for electrons is the insulator's conduction edge less the channel's. By our own rule, the glass's valence edge passes over one filled level for every 20 anions, which in oxides usually puts it 0.2 to 0.7 eV under the highest, and with nitrogen can put it further. Its conduction edge passes over up to as many empty levels that are spread over fewer than ten atoms.", "run_times": ["r²SCAN and HSE06 on the channel's crystal (8 atoms): 8 s on 16 vCPUs (Intel Xeon).", "melt, quench and vibrations of the glass with PET-MAD, 6 runs (115 atoms): 2,372 to 2,706 s each on 4 vCPUs (AMD EPYC).", "r²SCAN relaxation of the glass in the DFT code, 6 runs (115 atoms): 135 to 546 s each on 16 vCPUs (AMD EPYC, Intel Xeon).", "levels of the glass in the DFT code, once with HSE06 and twice with dielectric-dependent PBE0, 6 runs (115 atoms): 209 to 285 s each on 16 vCPUs (AMD EPYC).", "melt and quench of the insulator on the channel with PET-MAD, 10 runs (289 atoms): 1,029 to 3,092 s each on 16 vCPUs (AMD EPYC, Intel Xeon).", "r²SCAN relaxation of the stack in the DFT code, 10 runs (385 atoms): 173 to 408 s each on 16 vCPUs (AMD EPYC, Intel Xeon)."]}